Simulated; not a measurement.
{"title": "First ligand exchange, on hydroxylated monoclinic HfO₂(-111), with 2.3 terminal OH and 2.3 bridging OH per nm²: Sn(NMe₂)₄ binds at O–H and loses NMe₂ as HNMe₂", "sort": "first ligand exchange", "process": "Steps of this sort occur in a precursor's half-cycle of atomic layer deposition. These molecules and this surface are one of many combinations that were calculated for comparison, and need not be a working process.", "equation": "O–H* + Sn(NMe₂)₄ → O–Sn(NMe₂)₃* + HNMe₂", "notation": "A star marks what is bound to the surface. NMe₂ is dimethylamido.", "surface": "hydroxylated monoclinic HfO₂(-111), with 2.3 terminal OH and 2.3 bridging OH per nm²", "molecules": ["Sn(NMe₂)₄, tetrakis(dimethylamido)tin (TDMASn)", "HNMe₂, dimethylamine"], "series": [{"series": "on several surfaces: Sn(NMe₂)₄ binds at X–H and loses NMe₂ as HNMe₂", "what_changes": "the surface", "here": "hydroxylated monoclinic HfO₂(-111), with 2.3 terminal OH and 2.3 bridging OH per nm²"}, {"series": "on hydroxylated monoclinic HfO₂(-111), with 2.3 terminal OH and 2.3 bridging OH per nm²: M(NMe₂)₄ binds at O–H and loses NMe₂ as HNMe₂", "what_changes": "the central atom M", "here": "Sn"}, {"series": "on hydroxylated monoclinic HfO₂(-111), with 2.3 terminal OH and 2.3 bridging OH per nm²: SnL₄ binds at O–H and loses L as HL", "what_changes": "the ligand L", "here": "NMe₂"}, {"series": "on hydroxylated monoclinic HfO₂(-111), with 2.3 terminal OH and 2.3 bridging OH per nm²: a precursor of Sn binds at O–H and loses NMe₂ as HNMe₂", "what_changes": "the rest of the precursor", "here": "Sn(NMe₂)₄"}, {"series": "on hydroxylated monoclinic HfO₂(-111), with 2.3 terminal OH and 2.3 bridging OH per nm²: Sn(NMe₂)₄ loses one NMe₂ after another, the first as it arrives from the gas", "what_changes": "the number of ligands already lost", "here": 0}], "method": {"slab": "The slab was cut from the bulk crystal, with 3 trilayers, of which the lowest is held. Water was split on it, at places that were sought with the learned potential PET-MAD and ranked in r²SCAN+rVV10. Its back has the same ending, which is held too. The cell has r²SCAN+rVV10's own lattice constants. A terminal OH can lean over to bridge two Hf at almost no change of energy, so an adsorbate can move it. On the like face of ZrO₂ every OH is bridging. For this record DFT relaxed all but the 45 held atoms of the slab's 126 (Hf₃₆H₁₂O₇₈), in a periodic cell of 11.87 by 12.09 Å at 114° (1.31 nm²) that is 32.5 Å high.", "dft": "Plane-wave PAW DFT in our DFT code, with a cutoff of 540 eV (around which the plane waves fade out), the Γ point alone, Gaussian smearing of 0.01 eV and a dipole correction. Each gas is one molecule in a box, at the same cutoff. Structures were converged on r²SCAN+rVV10's own forces, to 0.03 eV/Å unless a doubt says otherwise, by our optimiser, in which a learned potential only chooses the next point. Each energy is then a single point with a search for lower electronic states, magnetic ones included. The values in HSE06-D3(BJ), rev-vdW-DF2, RPBE and ωB97M-V are such single points on r²SCAN+rVV10's structures, and not those methods' own minima or saddles. RPBE has no dispersion term, so can put a state that dispersion binds, as it does a large adsorbed molecule, far too high.", "search": "Paths were searched with the potential PET-MAD (PET-MAD-S 1.6, learned from r²SCAN without spin), with D3(BJ) added. From 26 choices of reacting atoms it relaxed 277 poses with the bonds half made, tried to climb from 36 of them to saddles, and drove the bonds from 20 other starts, and found 39 paths, repeats included. The choices were of these sorts: at an OH bonded to one Hf, with that group's own hydrogen; at an OH bonded to two Hf, with that group's own hydrogen; at an OH bonded to two Hf, with the proton of a neighbour, an OH bonded to one Hf; at an OH bonded to one Hf, with the proton of a neighbour, an OH bonded to two Hf; at an O atom bonded to three Hf, with the proton of a neighbour, an OH bonded to two Hf; at an O atom bonded to three Hf, with the proton of a neighbour, an OH bonded to one Hf; at an OH bonded to one Hf, with that group's own hydrogen, from a start that also touches an O atom bonded to three Hf; at an OH bonded to two Hf, with that group's own hydrogen, from a start that also touches an OH bonded to one Hf; and 2 more. A second learned potential made 192 further searches for saddles and relaxed 200 poses of the adsorbed gas. The path that is given began as the second potential's proposal. 8 of the lowest paths were then tried in DFT. The record gives one that runs downhill from the gas if there is one, and otherwise the lowest, preferring those without side reactions. Each saddle has a negative curvature in DFT, and was followed down on both sides. A lower path, or another reaction altogether, may exist. Any barrier between the gas and the path's start wasn't searched for in DFT.", "zero_point_terms": "They are harmonic, from the vibrations of 20 atoms at and around the reacting bonds, with all the others held. Each is for r²SCAN+rVV10's own states, and needn't suit a method whose value is between others. None is given for a value whose free molecule isn't wholly among those atoms.", "warnings": "The optimiser's points go through the program's interface for dynamics, which can warn of a trajectory's energy whenever the search jumps to an unrelated structure. A real change of electronic state at a given structure shows against its single point, and is then listed as a doubt."}, "known_errors": ["This sort of step missed our check against measurements. Against 4 measured apparent activation energies, of silanes with silica's OH and of water with Al–CH₃, with zero-point terms added, r²SCAN+rVV10 was off by 0.27 eV on average (31% of their mean size), and too low in 2. On the same structures the error was 0.26 eV (30%) in HSE06-D3(BJ), 0.28 eV (33%) in rev-vdW-DF2, 0.48 eV (56%) in RPBE. Of 5 differences over 0.3 eV between those cases, r²SCAN+rVV10 had the right sign in 3, and was off by 0.45 eV (55%) on average. One reference was measured in supercritical CO₂, and one is our slope through two measured rates. No barrier of a metal precursor, or on a nitride, was checked. As a rough test of energies, one molecule's ligand exchanges in r²SCAN+rVV10 released this share of a whole cycle's measured heat, which includes the film's condensation: 72% for Al₂O₃.", "In 97 random steps of this kind, searched with one potential, a second search with twice the tries found a path more than 0.1 eV lower, or one with no barrier, in 16, where barriers averaged 0.9 eV. Three slower ones hadn't ended, and neither search can find a mechanism that wasn't among its routes.", "On our structures, mostly of non-metals, VASP's single points repeated 133 of r²SCAN+rVV10's barriers to 0.008 eV on average (1% of their mean size), and 159 reaction energies to 0.012 eV (1%). A finer k-mesh moved such values by under 0.01 eV on average (under 1%), and by 0.17 eV at most.", "Energies are electronic ones, extrapolated to no smearing, with no zero-point, thermal or entropy terms and no spin–orbit coupling. They hold for this slab and coverage, and the slab's size wasn't varied for this case."], "doubts": ["Some of these results are doubtful; see the notes after them."], "reacting_bonds": {"site_and_mechanism": "at an OH bonded to one Hf, with the proton of a neighbour, an OH bonded to two Hf", "bonds_to_form": ["H118–N129", "Sn127–O121"], "bonds_to_break": ["O115–H118"], "bonds_free_to_break_or_stay": ["Sn127–N129"]}, "outcome": "One saddle was found on the path. The path's largest rise is from the path's end to the products apart.", "values": [{"quantity": "barrier", "definition": "The energy of the saddle less that of the path's start.", "eV": {"r²SCAN+rVV10": 0.06, "HSE06-D3(BJ)": 0.09, "rev-vdW-DF2": 0.05, "RPBE": 0.14, "ωB97M-V": 0.14}, "agreement": "The slab's 4 methods with dispersion span 0.09 eV.", "zero_point_term_to_add_eV": {"r²SCAN+rVV10": -0.08}}, {"quantity": "saddle's energy from the gas", "definition": "The energy of the saddle less that of the reactants apart. It's negative where the saddle lies below the gas's level.", "eV": {"r²SCAN+rVV10": -2.33, "HSE06-D3(BJ)": -2.25, "rev-vdW-DF2": -1.76, "RPBE": 1.3, "ωB97M-V": -2.26}, "agreement": "The slab's 4 methods with dispersion agree on the sign, and span 0.57 eV, or 24% of r²SCAN+rVV10's value. RPBE, without dispersion, has the opposite sign to r²SCAN+rVV10."}, {"quantity": "reverse barrier", "definition": "The energy of the saddle less that of the path's end.", "eV": {"r²SCAN+rVV10": 0.84, "HSE06-D3(BJ)": 0.93, "rev-vdW-DF2": 0.8, "RPBE": 0.79, "ωB97M-V": 0.91}, "agreement": "The slab's 4 methods with dispersion span 0.13 eV, or 15% of r²SCAN+rVV10's value.", "zero_point_term_to_add_eV": {"r²SCAN+rVV10": -0.12}}, {"quantity": "largest rise", "definition": "Each method's own largest rise from one state to a later one, between the reactants and the products, among the states that it calculated. In r²SCAN+rVV10 it's from the path's end to the products apart.", "eV": {"r²SCAN+rVV10": 0.65, "HSE06-D3(BJ)": 0.65, "rev-vdW-DF2": 0.59, "RPBE": 1.3, "ωB97M-V": 0.65}, "agreement": "The slab's 4 methods with dispersion span 0.06 eV, or 9% of r²SCAN+rVV10's value.", "zero_point_term_to_add_eV": {"r²SCAN+rVV10": -0.06}}, {"quantity": "adsorption energy", "definition": "The energy of the path's start less that of the reactants apart. It's negative where the gas binds, before it reacts. Only places near the reacting sites were searched.", "eV": {"r²SCAN+rVV10": -2.39, "HSE06-D3(BJ)": -2.35, "rev-vdW-DF2": -1.82, "RPBE": 1.16, "ωB97M-V": -2.4}, "agreement": "The slab's 4 methods with dispersion agree on the sign, and span 0.58 eV, or 24% of r²SCAN+rVV10's value. RPBE, without dispersion, has the opposite sign to r²SCAN+rVV10."}, {"quantity": "reaction energy", "definition": "The energy of the products apart less that of the reactants apart. It's negative where the step releases energy. The surface after was relaxed from this path's end, and may not be in its lowest form.", "eV": {"r²SCAN+rVV10": -2.51, "HSE06-D3(BJ)": -2.53, "rev-vdW-DF2": -1.97, "RPBE": 0.11, "ωB97M-V": -2.52}, "agreement": "The slab's 4 methods with dispersion agree on the sign, and span 0.56 eV, or 22% of r²SCAN+rVV10's value. RPBE, without dispersion, has the opposite sign to r²SCAN+rVV10."}, {"quantity": "reaction energy to the lowest product found", "definition": "The same equation's energy, to the lowest product of a separate search over sites and conformers, which a learned potential proposed and DFT relaxed. No path to that product was calculated. This case's series take this value. Its route or site, before it relaxed: at an OH bonded to one Hf, with that group's own hydrogen. In it O121 is bonded to Sn127 and Hf97; Sn127 is bonded to O121, N147, N156, N129 and O109.", "eV": {"r²SCAN+rVV10": -3.05, "HSE06-D3(BJ)": -3.13, "rev-vdW-DF2": -2.56, "RPBE": -0.65, "ωB97M-V": -3.09}, "agreement": "The slab's 4 methods with dispersion agree on the sign, and span 0.57 eV, or 19% of r²SCAN+rVV10's value. RPBE, without dispersion, has the same sign as r²SCAN+rVV10."}, {"quantity": "reaction energy before anything leaves", "definition": "The energy of the path's end less that of the reactants apart.", "eV": {"r²SCAN+rVV10": -3.17, "HSE06-D3(BJ)": -3.18, "rev-vdW-DF2": -2.56, "RPBE": 0.51, "ωB97M-V": -3.17}, "agreement": "The slab's 4 methods with dispersion agree on the sign, and span 0.62 eV, or 20% of r²SCAN+rVV10's value. RPBE, without dispersion, has the opposite sign to r²SCAN+rVV10."}, {"quantity": "desorption energy of what leaves", "definition": "The energy of the products apart less that of the path's end. It includes the surface's relaxation afterwards, and no barrier to it was searched for.", "eV": {"r²SCAN+rVV10": 0.65, "HSE06-D3(BJ)": 0.65, "rev-vdW-DF2": 0.59, "RPBE": -0.41, "ωB97M-V": 0.65}, "agreement": "The slab's 4 methods with dispersion agree on the sign, and span 0.06 eV, or 9% of r²SCAN+rVV10's value. RPBE, without dispersion, has the opposite sign to r²SCAN+rVV10.", "zero_point_term_to_add_eV": {"r²SCAN+rVV10": -0.06}}], "rate_constants": {"about": "log₁₀ of rates in s⁻¹ over one saddle at one site, by harmonic transition-state theory. Each takes its method's energies, and r²SCAN+rVV10's quantum vibrations of the atoms that the zero-point terms cover, with those under 50 cm⁻¹ raised to that. The spread is that of the methods with dispersion. It isn't the whole error, since tunnelling, other paths, anharmonic motion and the other atoms' entropy are left out. None is given where a barrier is too low for the theory, or from a molecule that the method binds by under 3kT. They haven't been checked against measurements, and aren't rates of growth or etching.", "tables": [{"of": "From the path's start over the saddle. The molecule can desorb instead, so this doesn't rank gases by how readily they react. Another stretch of the step rises by more than this barrier, so the whole step can be slower.", "rates": [{"celsius": 100, "log10_per_second": {"r²SCAN+rVV10": null, "HSE06-D3(BJ)": null, "rev-vdW-DF2": null, "RPBE": null, "ωB97M-V": 11.8}}, {"celsius": 200, "log10_per_second": {"r²SCAN+rVV10": null, "HSE06-D3(BJ)": null, "rev-vdW-DF2": null, "RPBE": null, "ωB97M-V": 12.0}}, {"celsius": 300, "log10_per_second": {"r²SCAN+rVV10": null, "HSE06-D3(BJ)": null, "rev-vdW-DF2": null, "RPBE": null, "ωB97M-V": 12.2}}]}, {"of": "Backwards from the path's end over the saddle. The molecule can desorb instead, so this doesn't rank gases by how readily they react.", "rates": [{"celsius": 100, "log10_per_second": {"r²SCAN+rVV10": 1.9, "HSE06-D3(BJ)": 0.7, "rev-vdW-DF2": 2.4, "RPBE": null, "ωB97M-V": 1.0}, "spread_in_decades": 1.7}, {"celsius": 200, "log10_per_second": {"r²SCAN+rVV10": 4.0, "HSE06-D3(BJ)": 3.0, "rev-vdW-DF2": 4.4, "RPBE": null, "ωB97M-V": 3.2}, "spread_in_decades": 1.4}, {"celsius": 300, "log10_per_second": {"r²SCAN+rVV10": 5.4, "HSE06-D3(BJ)": 4.6, "rev-vdW-DF2": 5.7, "RPBE": null, "ωB97M-V": 4.7}, "spread_in_decades": 1.1}, {"celsius": 400, "log10_per_second": {"r²SCAN+rVV10": 6.3, "HSE06-D3(BJ)": 5.7, "rev-vdW-DF2": 6.6, "RPBE": null, "ωB97M-V": 5.8}, "spread_in_decades": 0.9}]}]}, "notes": ["In the potential, 2 of the 39 paths that were found reached the product with no saddle."], "states": {"about": "All of these are r²SCAN+rVV10's, unless a key names another method. An atom's number is its place in the cell, and a bonded neighbour is any atom within about 1.3 times the sum of the covalent radii, which at a saddle can be a mere contact. Energies count from the surface before the step, with any arriving gas far away. An imaginary wavenumber is from DFT's curvature along a direction that the optimiser's model gave, so its size is a lower limit. Stiff vibrations are the harmonic ones above 1300 cm⁻¹, of the atoms around the reacting bonds alone. A slab's gap and edges are those of the whole thin slab at its k-points, surface states and underside included, so they aren't the material's own. Where a molecule has no bound empty level, its LUMO is a state of its box. The dipole is the whole cell's, and is positive where its positive end is on top.", "in_order": [{"state": "the surface before the step", "is": "a minimum", "lengths_Å": {"O115–H118": 0.99}, "stiff_vibrations_per_cm": [3172, 3841], "bonded_neighbours_Å": {"O115": "H118 0.99, Hf108 2.12, Hf92 2.17", "H118": "O115 0.99", "O121": "H124 0.96, Hf97 2.03"}, "bader_charges_e": {"O115": -1.32, "H118": 0.63, "O121": -1.25}, "gap_eV": {"r²SCAN+rVV10": 4.86, "HSE06-D3(BJ)": 5.98}, "band_edges_from_the_vacuum_eV": {"r²SCAN+rVV10": {"highest_filled": -7.01, "lowest_empty": -2.15}, "HSE06-D3(BJ)": {"highest_filled": -7.74, "lowest_empty": -1.76}}, "dipole_e_Å": 0.01}, {"state": "the arriving gas", "is": "a molecule of SnC₈H₂₄N₄", "lengths_Å": {"Sn127–N129": 2.03}, "bonded_neighbours_Å": {"Sn127": "N129 2.03, N147 2.03, N156 2.03, N138 2.03", "N129": "C128 1.45, C130 1.45, Sn127 2.03"}, "bader_charges_e": {"Sn127": 2.14, "N129": -1.23}, "homo_lumo_gap_eV": {"r²SCAN+rVV10": 3.89, "HSE06-D3(BJ)": 4.82}}, {"state": "the path's start", "is": "a minimum", "energy_eV": -2.39, "lengths_Å": {"H118–N129": 1.68, "Sn127–O121": 2.13, "O115–H118": 1.01, "Sn127–N129": 2.17}, "bonded_neighbours_Å": {"O115": "H118 1.01, Hf92 2.06, Hf108 2.18", "H118": "O115 1.01", "O121": "H124 0.96, Sn127 2.13, Hf97 2.17", "Sn127": "N156 2.07, N129 2.17, N147 2.21, N138 2.22, O121 2.13", "N129": "C130 1.46, C128 1.46, Sn127 2.17"}, "bader_charges_e": {"O115": -1.33, "H118": 0.61, "O121": -1.27, "Sn127": 2.2, "N129": -1.19, "sum over the atoms from the gas": 0.09}, "gap_eV": {"r²SCAN+rVV10": 2.86, "HSE06-D3(BJ)": 3.89}, "dipole_e_Å": 0.61, "other_bonds_since_the_reactants": "Hf101–N147 and Hf108–N138 formed"}, {"state": "the saddle", "is": "a saddle", "energy_eV": -2.33, "lengths_Å": {"H118–N129": 1.34, "Sn127–O121": 2.12, "O115–H118": 1.18, "Sn127–N129": 2.23}, "angles_deg": {"O115–H118–N129": 163, "Sn127–N129–H118": 87, "N129–Sn127–O121": 82}, "imaginary_wavenumber_per_cm": 670, "bonded_neighbours_Å": {"O115": "H118 1.18, Hf92 2.02, Hf108 2.16", "H118": "O115 1.18, N129 1.34", "O121": "H124 0.96, Sn127 2.12, Hf97 2.18", "Sn127": "N156 2.06, N147 2.19, N138 2.22, N129 2.23, O121 2.12", "N129": "H118 1.34, C130 1.46, C128 1.47, Sn127 2.23"}, "bader_charges_e": {"O115": -1.32, "H118": 0.57, "O121": -1.27, "Sn127": 2.21, "N129": -1.18}, "gap_eV": {"r²SCAN+rVV10": 2.88, "HSE06-D3(BJ)": 3.92}, "dipole_e_Å": 0.72, "other_bonds_since_the_reactants": "Hf101–N147 and Hf108–N138 formed"}, {"state": "the path's end", "is": "a minimum", "energy_eV": -3.17, "lengths_Å": {"H118–N129": 1.02, "Sn127–O121": 2.03, "O115–H118": 3.01, "Sn127–N129": 3.72}, "bonded_neighbours_Å": {"O115": "Hf92 2.01, Hf108 2.15, Sn127 2.40", "H118": "N129 1.02", "O121": "H124 1.01, Sn127 2.03, Hf97 2.15", "Sn127": "O121 2.03, O95 2.32, O115 2.40, N156 2.05, N138 2.18, N147 2.18", "N129": "H118 1.02, C128 1.46, C130 1.47"}, "bader_charges_e": {"O115": -1.3, "H118": 0.4, "O121": -1.3, "Sn127": 2.29, "N129": -1.08}, "gap_eV": {"r²SCAN+rVV10": 3.13, "HSE06-D3(BJ)": 4.16}, "dipole_e_Å": 0.54, "other_bonds_since_the_reactants": "O95–Sn127, Hf101–N147, Hf108–N138 and O115–Sn127 formed"}, {"state": "the surface after the step", "is": "a minimum", "lengths_Å": {"Sn127–O121": 2.07}, "stiff_vibrations_per_cm": [3820], "bonded_neighbours_Å": {"O115": "Hf92 2.03, Hf108 2.20, Sn127 2.20", "O121": "H124 0.96, Sn127 2.07, Hf97 2.12", "Sn127": "N156 2.04, N138 2.20, N147 2.21, O121 2.07, O115 2.20, O95 2.28"}, "bader_charges_e": {"O115": -1.32, "O121": -1.28, "Sn127": 2.3}, "gap_eV": {"r²SCAN+rVV10": 3.29, "HSE06-D3(BJ)": 4.35}, "band_edges_from_the_vacuum_eV": {"r²SCAN+rVV10": {"highest_filled": -4.86, "lowest_empty": -1.57}, "HSE06-D3(BJ)": {"highest_filled": -5.53, "lowest_empty": -1.18}}, "dipole_e_Å": 0.46, "other_bonds_since_the_reactants": "O95–Sn127, Hf101–N147, Hf108–N138 and O115–Sn127 formed"}, {"state": "the leaving gas", "is": "a molecule of C₂H₇N", "lengths_Å": {"H118–N129": 1.01}, "bonded_neighbours_Å": {"H118": "N129 1.01", "N129": "H118 1.01, C130 1.45, C128 1.45"}, "bader_charges_e": {"H118": 0.34, "N129": -1.03}, "homo_lumo_gap_eV": {"r²SCAN+rVV10": 5.15, "HSE06-D3(BJ)": 5.6}}]}, "structures": {"about": "Positions in Å of the reacting groups and the atoms that hold them, with the vacuum along +z. The slab is periodic in its plane, so two bonded atoms may be printed a cell apart. The minima and saddles are r²SCAN+rVV10's.", "the path's start": "Hf92 7.73 5.35 14.46; O95 6.30 8.75 15.01; Hf97 8.25 9.31 14.74; Hf101 5.15 10.60 15.00; Hf108 4.99 7.14 15.21; O115 6.81 6.29 16.04; H118 7.20 6.32 16.98; O121 8.09 9.26 16.90; H124 8.97 9.04 17.24; Sn127 6.46 8.57 18.09; C128 7.56 6.30 19.77; N129 7.77 6.88 18.45; C130 9.21 6.99 18.26; H131 8.17 6.80 20.54; H132 7.85 5.24 19.77; H133 6.53 6.36 20.09; H134 9.45 7.25 17.23; H135 9.68 6.02 18.45; H136 9.69 7.73 18.93; C137 3.43 7.68 18.03; N138 4.77 7.22 17.60; C139 4.91 5.88 18.21; H140 3.18 8.64 17.60; H141 3.35 7.73 19.12; H142 2.68 6.96 17.69; H143 4.18 5.21 17.74; H144 5.89 5.44 18.05; H145 4.69 5.91 19.28; C146 4.36 10.77 18.15; N147 5.60 10.48 17.40; C148 6.55 11.51 17.88; H149 4.28 11.86 18.27; H150 3.47 10.41 17.63; H151 4.39 10.36 19.17; H152 6.18 12.49 17.58; H153 7.53 11.39 17.43; H154 6.63 11.48 18.97; C155 5.56 8.76 21.08; N156 6.46 9.23 20.05; C157 7.72 9.67 20.60; H158 4.62 8.40 20.66; H159 5.30 9.58 21.77; H160 5.99 7.95 21.69; H161 8.40 10.00 19.80; H162 8.24 8.89 21.17; H163 7.58 10.52 21.27", "the saddle": "Hf92 7.71 5.37 14.49; O95 6.32 8.76 15.11; Hf97 8.26 9.32 14.74; Hf101 5.14 10.61 15.00; Hf108 5.01 7.12 15.21; O115 6.80 6.27 16.06; H118 7.30 6.36 17.12; O121 8.12 9.34 16.91; H124 8.99 9.15 17.27; Sn127 6.46 8.59 17.98; C128 7.61 6.17 19.56; N129 7.80 6.83 18.26; C130 9.25 7.01 18.11; H131 8.24 6.63 20.33; H132 7.89 5.11 19.48; H133 6.58 6.22 19.90; H134 9.49 7.36 17.11; H135 9.75 6.04 18.24; H136 9.66 7.71 18.85; C137 3.41 7.70 18.02; N138 4.75 7.22 17.58; C139 4.87 5.88 18.20; H140 3.16 8.65 17.57; H141 3.35 7.77 19.12; H142 2.66 6.97 17.70; H143 4.09 5.25 17.78; H144 5.81 5.40 17.95; H145 4.73 5.92 19.28; C146 4.34 10.76 18.18; N147 5.57 10.51 17.40; C148 6.52 11.54 17.89; H149 4.25 11.84 18.34; H150 3.46 10.41 17.67; H151 4.39 10.32 19.18; H152 6.12 12.52 17.64; H153 7.49 11.45 17.42; H154 6.63 11.47 18.98; C155 5.69 8.62 21.00; N156 6.56 9.13 19.97; C157 7.82 9.58 20.49; H158 4.77 8.22 20.58; H159 5.42 9.41 21.71; H160 6.16 7.81 21.59; H161 8.47 9.97 19.70; H162 8.38 8.79 21.02; H163 7.68 10.41 21.21", "the path's end": "Hf92 7.66 5.45 14.61; O95 6.30 8.78 15.17; Hf97 8.31 9.30 14.74; Hf101 5.14 10.63 15.00; Hf108 4.93 7.08 15.15; O115 6.77 6.46 16.09; H118 9.56 6.35 17.20; O121 8.27 8.91 16.86; H124 8.93 8.30 17.32; Sn127 6.39 8.40 17.45; C128 9.31 6.08 19.14; N129 9.76 6.92 18.03; C130 11.20 7.15 18.10; H131 9.54 6.57 20.09; H132 9.81 5.10 19.14; H133 8.23 5.94 19.08; H134 11.53 7.82 17.30; H135 11.79 6.22 18.05; H136 11.44 7.66 19.04; C137 3.34 7.55 18.01; N138 4.64 7.10 17.48; C139 4.98 5.83 18.15; H140 2.98 8.42 17.47; H141 3.38 7.78 19.08; H142 2.61 6.75 17.87; H143 4.30 5.05 17.80; H144 5.99 5.52 17.88; H145 4.88 5.90 19.23; C146 4.42 10.61 18.21; N147 5.60 10.42 17.34; C148 6.63 11.32 17.90; H149 4.30 11.67 18.42; H150 3.52 10.23 17.74; H151 4.56 10.12 19.18; H152 6.32 12.36 17.74; H153 7.59 11.18 17.40; H154 6.75 11.15 18.97; C155 6.04 8.01 20.51; N156 6.93 8.37 19.43; C157 8.10 9.04 19.95; H158 5.08 7.65 20.14; H159 5.83 8.88 21.16; H160 6.46 7.22 21.15; H161 8.77 9.36 19.15; H162 8.66 8.40 20.64; H163 7.82 9.94 20.52"}, "notes_on_the_results": {"doubts": ["This path's product lies 0.5 eV above the lowest that was found in r²SCAN+rVV10, so the rise to it is this path's alone, and the step's may be far lower."]}, "run_times": ["search for the step's paths with the learned potential PET-MAD and D3(BJ) (163 atoms): 7,185 s on 16 vCPUs (AMD EPYC).", "first guesses at the step's saddles with the learned potential PET-MAD and D3(BJ) (163 atoms): 743 s on 16 vCPUs (AMD EPYC).", "searches for saddles and their ends with a learned potential, and not DFT, 3 runs (163 atoms): 32 to 492 s each on one shared H100.", "turning groups about their bonds, with no energies: 4 s on 4 vCPUs (AMD EPYC).", "relaxations with a learned potential, and not DFT, 2 runs (153 to 163 atoms): 49 to 67 s each on one shared H100.", "checks of the proposed structures with the learned potential PET-MAD and D3(BJ), 2 runs (163 atoms): 63 to 541 s each on 8 vCPUs (AMD EPYC).", "r²SCAN+rVV10 relaxation in our DFT code, with the learned potential PET-MAD choosing the steps, 10 runs (126 to 163 atoms): 55 to 258 s each on 16 vCPUs (AMD EPYC, AMD EPYC 9755, AMD EPYC 9R45, Intel Xeon).", "r²SCAN+rVV10 single point in our DFT code, with a search for lower electronic states, 13 runs (126 to 163 atoms): 140 to 829 s each on 16 vCPUs (AMD EPYC, AMD EPYC 9755, Intel Xeon).", "r²SCAN+rVV10 relaxation of a molecule in our DFT code, with the learned potential PET-MAD choosing the steps (37 atoms): 37 s on 16 vCPUs (AMD EPYC).", "r²SCAN+rVV10 single point of a molecule in our DFT code, with a search for lower electronic states (37 atoms): 30 s on 16 vCPUs (AMD EPYC).", "r²SCAN+rVV10 search for saddles and their ends in our DFT code, with the learned potential PET-MAD choosing the steps (163 atoms): 4,152 s on 16 vCPUs (Intel Xeon 6975P-C).", "search for the lowest product with the learned potential PET-MAD and D3(BJ) (163 atoms): 1,078 s on 16 vCPUs (AMD EPYC).", "r²SCAN+rVV10 relaxation of a molecule in our DFT code, with the learned potential PET-MAD choosing the steps, 2 runs (10 atoms): 22 to 26 s each on 8 vCPUs (AMD EPYC).", "r²SCAN+rVV10 single point of a molecule in our DFT code, with a search for lower electronic states, 2 runs (10 atoms): 20 to 25 s each on 8 vCPUs (AMD EPYC).", "rev-vdW-DF2 single point in our DFT code, with a search for lower electronic states, 2 runs (126 to 153 atoms): 59 to 86 s each on 16 vCPUs (AMD EPYC).", "RPBE single point in our DFT code, with a search for lower electronic states, 2 runs (126 to 153 atoms): 46 to 204 s each on 16 vCPUs (AMD EPYC, Intel Xeon).", "HSE06-D3(BJ) single point in our DFT code, with a search for lower electronic states (153 atoms): 951 s on 16 vCPUs (Intel Xeon).", "ωB97M-V single point in our DFT code, with a search for lower electronic states (153 atoms): 2,859 s on 16 vCPUs (AMD EPYC).", "rev-vdW-DF2 single point of a molecule in our DFT code, with a search for lower electronic states (37 atoms): 29 s on 16 vCPUs (AMD EPYC).", "RPBE single point of a molecule in our DFT code, with a search for lower electronic states (37 atoms): 18 s on 16 vCPUs (AMD EPYC).", "HSE06-D3(BJ) single point of a molecule in our DFT code, with a search for lower electronic states (37 atoms): 10 s on one H200.", "ωB97M-V single point of a molecule in our DFT code, with a search for lower electronic states (37 atoms): 23 s on one H200.", "rev-vdW-DF2 single point of a molecule in our DFT code, with a search for lower electronic states (10 atoms): 20 s on 8 vCPUs (AMD EPYC).", "RPBE single point of a molecule in our DFT code, with a search for lower electronic states (10 atoms): 13 s on 8 vCPUs (AMD EPYC).", "HSE06-D3(BJ) single point of a molecule in our DFT code, with a search for lower electronic states (10 atoms): 24 s on 8 vCPUs (AMD EPYC).", "ωB97M-V single point of a molecule in our DFT code, with a search for lower electronic states (10 atoms): 57 s on 8 vCPUs (AMD EPYC).", "HSE06-D3(BJ) single point in our DFT code, with a search for lower electronic states (126 atoms): 29 s on one H200.", "ωB97M-V single point in our DFT code, with a search for lower electronic states (126 atoms): 56 s on one H200.", "rev-vdW-DF2 single points on 4 structures in our DFT code, with a search for lower electronic states (163 atoms): 397 s on 16 vCPUs (AMD EPYC).", "RPBE single points on 4 structures in our DFT code, with a search for lower electronic states (163 atoms): 610 s on 16 vCPUs (Intel Xeon).", "HSE06-D3(BJ) single points on 4 structures in our DFT code, with a search for lower electronic states (163 atoms): 4,488 s on 16 vCPUs (Intel Xeon 6975P-C).", "a run of our DFT code that needed more memory (153 atoms): 1,077 s on 16 vCPUs (AMD EPYC).", "ωB97M-V single points on 4 structures in our DFT code, with a search for lower electronic states (163 atoms): 7,822 s on 32 vCPUs (AMD EPYC).", "r²SCAN+rVV10 force constants by finite differences in our DFT code, 6 runs (37 to 163 atoms): 456 to 5,221 s each on 16 vCPUs (AMD EPYC, Intel Xeon).", "r²SCAN+rVV10 force constants by finite differences in our DFT code (10 atoms): 162 s on 8 vCPUs (AMD EPYC)."]}